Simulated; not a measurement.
{"formula": "La2W2Si2C", "space_group": "C2/m", "property": "relaxed structure and formation energy", "method": {"name": "r²SCAN", "program": "dft", "known_error": "On alloys and other crystals with few anions or none in our tests, it missed measured formation enthalpies by 0.05 eV per atom and volumes by 1.5% on average. Its competing phases and elements may have used any of our builds. Put on one zero, their energies agreed within 0.13 meV per atom in nine of ten, but about one magnetic run in fifty ended in another state."}, "notes": ["A learned potential took the relaxation's first steps, and DFT finished it. No distortion of lower symmetry was looked for, except any that an order of spins or orbitals brings, so the crystal may be unstable against one.", "The values with spin–orbit coupling rest on a further run, with no atom moved. All the others leave it out.", "The hull is built from a list of measured and predicted phases of these elements, in the same method. Most of those were relaxed by a learned potential and then loosely by DFT, which in a few left the potential's cell as it was.", "In our tests the cohesive energies of 22 transition metals missed by 0.4 eV per atom on average, and a compound carries its elements' errors in proportion.", "The states at the Fermi level are averaged over about 0.1 eV.", "Our list of phases has no other structure of this formula, so none was compared."], "values": {"formation_energy_eV_per_atom": -0.501, "energy_above_hull_meV_per_atom": 12, "cohesive_energy_eV_per_atom": 6.32, "band_gap_eV": 0.0, "states_at_fermi_level_per_eV_per_atom": 0.25, "unenhanced_sommerfeld_coefficient_mJ_per_K2_per_mol_of_atoms": 0.58, "density_g_per_cm3": 8.69, "volume_Å3_per_atom": 19.49, "magnetic_order": "none", "formation_energy_with_spin_orbit_eV_per_atom": -0.496, "band_gap_with_spin_orbit_eV": 0.0, "states_at_fermi_level_with_spin_orbit_per_eV_per_atom": 0.24, "dimensions_of_bonding": 3, "is_polar": false, "nearest_neighbours_Å": {"W–C": 2.04, "W–Si": 2.57, "La–C": 2.76}, "neighbours": {"La": "2 C at 2.76 Å (93° apart), 5 Si (1 at 3.15, 2 at 3.19 and 2 at 3.20 Å), 6 W at 3.40 to 3.76 Å and 3 La (2 at 3.76 and 1 at 3.80 Å)", "W": "1 C at 2.04 Å, 3 Si at 2.57 Å, 2 W at 2.76 Å and 6 La at 3.40 to 3.76 Å", "Si": "3 W at 2.57 Å, 1 Si at 2.67 Å and 5 La (1 at 3.15, 2 at 3.19 and 2 at 3.20 Å)", "C": "2 W at 2.04 Å (180° apart) and 4 La at 2.76 Å [CW₂La₄ octahedron]"}, "lowest_mixture_of_other_formulas": [{"formula": "LaSi", "space_group": "Cmcm", "share_of_atoms": 0.571, "formation_energy_eV_per_atom": -0.809, "structure_is_from": "the Materials Project"}, {"formula": "WC", "space_group": "P-6m2", "share_of_atoms": 0.286, "formation_energy_eV_per_atom": -0.177, "structure_is_from": "the Materials Project"}, {"formula": "W", "share_of_atoms": 0.143}], "energy_above_that_mixture_meV_per_atom": 12}, "structure": {"cell": {"a": 11.303, "b": 3.997, "c": 7.497, "beta": 126.32}, "sites": [["La", "4i", 0.4217, 0, 0.6953], ["W", "4i", 0.2053, 0, 0.0752], ["Si", "4i", 0.1382, 0, 0.6827], ["C", "2a", 0, 0, 0]], "relaxed_in": "r²SCAN", "before_relaxation": {"source": "a calculated one from the Alexandria database", "space_group": "C2/m", "cell": {"a": 11.332, "b": 4.001, "c": 7.477, "beta": 126.15}, "sites": [["La", "4i", 0.4223, 0, 0.6964], ["W", "4i", 0.2056, 0, 0.0765], ["Si", "4i", 0.1367, 0, 0.6796], ["C", "2a", 0, 0, 0]]}}, "notes_on_the_results": {"notes": ["The formation energy is relative to double hcp La, bcc W, diamond Si and graphite.", "No lower state came from starting with parallel spins.", "Its electrons could fill whole bands, but these overlap the next by at least 0.72 eV."]}, "run_times": {"relaxation_and_ground_state": ["The learned potential PET-MAD, first guess at the structure, which DFT may not use (7 atoms): 16 s on 4 vCPUs (AMD EPYC).", "r²SCAN single point, 4 runs (7 atoms): from 10 s (240 k-points, light settings) to 18 s (240 k-points, spin-polarised, light settings) on 4 vCPUs (AMD EPYC), summing to 57 s.", "r²SCAN single point (7 atoms, 720 k-points): 8 s on 16 vCPUs (AMD EPYC).", "r²SCAN relaxation (7 atoms, 288 k-points, 7 steps): 8 s on 16 vCPUs (AMD EPYC).", "r²SCAN single point with band energies, 2 runs (7 atoms, 360 k-points): 11 s (bands at 477 k-points) and 22 s (bands at 1,577 k-points) on 16 vCPUs (AMD EPYC).", "r²SCAN single point with band energies, 2 runs (7 atoms, 360 k-points): 15 s (bands at 38 k-points) and 18 s (bands at 45 k-points) on 4 vCPUs (AMD EPYC).", "r²SCAN single point with density of states (7 atoms, 144 k-points, 1,152-point k-mesh for the density of states): 8 s on 16 vCPUs (AMD EPYC).", "r²SCAN+SOC single point with density of states (7 atoms, 144 k-points, 1,152-point k-mesh for the density of states): 23 s on 16 vCPUs (AMD EPYC).", "Together these used 28 vCPU-minutes."]}}